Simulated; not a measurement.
{"formula": "Ca8In2SiN4", "space_group": "Ibam", "property": "Bader charges", "method": {"name": "r²SCAN, with Bader's analysis of the density", "program": "our DFT code", "known_error": "In our tests on over 100 crystals, our DFT code's and VASP's mean charges of an element differed by 0.01 e in the median, and by about 0.3 e at most, in perchlorates, where our DFT code's match a calculation with all the electrons."}, "notes": ["A Bader charge is not an oxidation state: in a salt it's usually smaller, and in an alloy it also counts how the atoms share the space.", "Our own script averages the atoms' charges, and gives any maximum of the density on a bond between two like atoms of a non-metal or metalloid to those atoms."], "caution": "The crystal's structure or ground state is in some doubt; see the notes after the results.", "structure": {"cell": {"a": 9.662, "b": 12.889, "c": 10.876}, "sites": [["Ca", "8f", 0.3051, 0, 0.25], ["Ca", "8g", 0, 0.2275, 0.25], ["Ca", "8j", 0.1073, 0.0759, 0], ["Ca", "8j", 0.2167, 0.8316, 0], ["In", "8j", 0.0493, 0.6143, 0], ["Si", "4a", 0, 0, 0.25], ["N", "16k", 0.1017, 0.0765, 0.3482]], "relaxed_in": "r²SCAN", "starting_structure": "a calculated one from the Open Quantum Materials Database"}, "values": {"mean_charges_e": {"Ca": 1.35, "In": -2.48, "Si": 3.09, "N": -2.23}, "mean_basin_volumes_Å3": {"Ca": 16.1, "In": 64.3, "Si": 3.4, "N": 19.5}}, "ground_state": {"method": "r²SCAN", "program": "our DFT code", "energy_above_hull_meV_per_atom": 0, "magnetic_order": "none"}, "notes_on_the_results": {"notes": ["The remaining notes are on the crystal's structure and ground state.", "In r²SCAN, a gap as narrow as this crystal's is often half the real one, or less."]}, "run_times": {"this_property": ["Our DFT code, r²SCAN single point with Bader charges (30 atoms, 72 k-points): 22 s on 16 vCPUs (Intel Xeon)."]}}